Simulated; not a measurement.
{"formula": "Li3SrFeN3", "space_group": "R-3", "property": "relaxed structure and formation energy", "method": {"name": "r²SCAN", "program": "dft", "known_error": "On magnetic metals in our tests, it missed measured formation enthalpies by 0.08 eV per atom and volumes by 2% on average. Its competing phases and elements may have used any of our builds. Put on one zero, their energies agreed within 0.13 meV per atom in nine of ten, but about one magnetic run in fifty ended in another state."}, "notes": ["A learned potential took the relaxation's first steps, and DFT finished it. No distortion of lower symmetry was looked for, except any that an order of spins or orbitals brings, so the crystal may be unstable against one.", "The hull is built from a list of measured and predicted phases of these elements, in the same method. Most of those were relaxed by a learned potential and then loosely by DFT, which in a few left the potential's cell as it was.", "In our tests the cohesive energies of 22 transition metals missed by 0.4 eV per atom on average, and a compound carries its elements' errors in proportion.", "The states at the Fermi level are averaged over about 0.1 eV.", "Our list of phases has no other structure of this formula, so none was compared.", "r²SCAN can give a metal moments that are too large, or that the real one lacks, and can choose the wrong order."], "caution": "Some of these results are doubtful; see the notes after them.", "structure": {"cell": {"a": 5.816, "c": 19.069}, "sites": [["Li", "18f", 0.0245, 0.3918, 0.3688], ["Sr", "6c", 0, 0, 0.1628], ["Fe", "6c", 0, 0, 0.4301], ["N", "18f", 0.0056, 0.2979, 0.5908]], "relaxed_in": "r²SCAN", "before_relaxation": {"source": "a calculated one, made by putting other elements into a structure from the Materials Project or the Crystallography Open Database and relaxing it with the learned potential PET-OMat", "space_group": "R-3", "cell": {"a": 5.813, "c": 19.393}, "sites": [["Li", "18f", 0.0258, 0.3941, 0.3689], ["Sr", "6c", 0, 0, 0.1615], ["Fe", "6c", 0, 0, 0.4291], ["N", "18f", 0.0076, 0.2983, 0.5918]]}}, "values": {"formation_energy_eV_per_atom": -0.61, "energy_above_hull_meV_per_atom": 4, "cohesive_energy_eV_per_atom": 3.8, "band_gap_eV": 0.0, "states_at_fermi_level_per_eV_per_atom": 0.21, "unenhanced_sommerfeld_coefficient_mJ_per_K2_per_mol_of_atoms": 0.48, "density_g_per_cm3": 3.68, "volume_Å3_per_atom": 11.64, "magnetic_order": "ferromagnetic", "kind_of_order_is_decided_in_this_method": true, "net_moment_μB_per_formula_unit": 3.0, "dimensions_of_bonding": 3, "is_polar": false, "nearest_neighbours_Å": {"Fe–N": 1.76, "Li–N": 2.05, "Sr–N": 2.63}, "neighbours": {"Li": "4 N at 2.05 to 2.21 Å [LiN₄, with angles of 87 to 121°]", "Sr": "6 N (3 at 2.63 and 3 at 2.76 Å) [SrN₆ octahedron, angles 82 to 103°]", "Fe": "3 N at 1.76 Å, 3 Li at 2.50 Å and 1 Fe at 2.67 Å", "N": "1 Fe at 1.76 Å, 4 Li at 2.05 to 2.21 Å and 2 Sr at 2.63 and 2.76 Å"}, "shortest_distances_of_other_pairs_Å": {"Li–Li": 2.36, "Li–Sr": 3.09, "Sr–Sr": 3.36, "Sr–Fe": 3.59}, "lowest_mixture_of_other_formulas": [{"formula": "Li3FeN2", "space_group": "Ibam", "share_of_atoms": 0.375, "formation_energy_eV_per_atom": -0.563, "structure_is_from": "the Materials Project"}, {"formula": "Li7FeN4", "space_group": "P4_2/nmc", "share_of_atoms": 0.321, "formation_energy_eV_per_atom": -0.516, "structure_is_by_analogy": true}, {"formula": "Sr3FeN3", "space_group": "P6_3/m", "share_of_atoms": 0.25, "formation_energy_eV_per_atom": -0.805, "structure_is_from": "the Materials Project"}, {"formula": "SrN2", "space_group": "I4/mmm", "share_of_atoms": 0.054, "formation_energy_eV_per_atom": -0.654, "structure_is_from": "the Materials Project"}], "energy_above_that_mixture_meV_per_atom": 4}, "notes_on_the_results": {"notes": ["Through its 4 N, Li shares edges with 3 Li, 2 Sr and 1 Fe, and corners with 6 Li (Li–N–Li 91 to 126°), 4 Sr and 2 Fe. Through its 6 N, Sr shares edges with 6 Li and 3 Sr, and corners with 12 Li and 6 Fe. Through its 3 N, Fe shares edges with 3 Li, and corners with 6 Li and 6 Sr.", "The formation energy is relative to bcc Li, fcc Sr (ferromagnetic in r²SCAN, unlike the real metal; the moments lower that metal by about 8 meV per Sr atom), ferromagnetic bcc Fe and N₂ molecules.", "It has no gap, as the valence and conduction bands overlap, by at least 0.64 eV.", "Without a U, r²SCAN may turn an insulating nitride with moments into a metal: in our tests HSE06 opened a gap of over 0.3 eV in 12 of 40 such metals."]}, "run_times": {"relaxation_and_ground_state": ["The learned potential PET-OMat, first guess at the structure, which DFT may not use (16 atoms): 9 s on 4 vCPUs (AMD EPYC).", "r²SCAN single point, 2 runs (16 atoms): 5 s (245 k-points, light settings) and 9 s (4×4×4 k-mesh, spin-polarised) on 4 vCPUs (AMD EPYC).", "r²SCAN single point, 22 runs (spin-polarised): from 5 s (16 atoms, 288 k-points, light settings) to 93 s (64 atoms, 128 k-points, light settings) on 16 vCPUs, summing to 6.0 min.", "r²SCAN relaxation, 3 runs (spin-polarised): from 11 s (32 atoms, 50 k-points, 7 steps) to 41 s (32 atoms, 60 k-points, 7 steps) on 16 vCPUs, summing to 64 s.", "r²SCAN single point with band energies, 4 runs (16 atoms, 675 k-points, spin-polarised): from 10 s (bands at 30 k-points) to 35 s (bands at 244 k-points) on 16 vCPUs, summing to 1.7 min.", "Together these used 2.4 vCPU-hours."]}}